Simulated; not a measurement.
{"formula": "Ir2VSi", "space_group": "P4/mmm", "property": "optical response and colour of a metal", "method": {"name": "r²SCAN", "program": "dft", "known_error": "In our tests on 21 metals, its reflectance near 633 nm missed the measured one by 4 percentage points in the median, but by 19 to 28 in copper, TiN and AuAl₂, and in an earlier test by 38 in VN."}, "notes": ["The spectrum is that of independent particles, without local fields or spin–orbit coupling. The free electrons' damping isn't calculated, but taken as 0.1 eV. The transitions between bands are smeared by 0.1 eV, and their lifetimes, which would smooth peaks and dips, are left out.", "A reflectance is a flat surface's at normal incidence, and the colour is that of its mirror reflection in daylight. They and ε are means over polarisations. The film is free-standing and has that mean ε, and the sunlight is AM1.5G. The sphere is far smaller than the wavelength, and a value for a range is a mean over photon energy. The dip is the lowest clear local minimum from 390 to 750 nm, and its place is only rough.", "These are the figures of the magnetic order that is given, and can change much with that order. The plasma energy and colour can be far off if the moments are false. Its magnetic order, with its orbitals, has less symmetry than the structure, and so adds to any difference between polarisations. Domains, or warmth, would average that part out.", "The lowest plasmon is taken as the first energy at which ε₁ rises through zero with an ε₂ under 2, or under 5 if that zero is sharp.", "The remaining notes are on the crystal's structure and ground state.", "r²SCAN can give a metal moments that are too large, or that the real one lacks, and can choose the wrong order."], "caution": "The crystal's structure or ground state is in some doubt; see the notes after the results.", "values": {"unscreened_plasma_energy_of_free_electrons_eV": 4.66, "polarisation_of_plasmon_and_onset": "across c", "lowest_plasmon_eV": null, "interband_onset_eV": null, "reflectance_percent": {"450 nm": 50, "550 nm": 54, "633 nm": 50, "650 nm": 49}, "permittivity_at_633_nm": {"ε1": 20, "ε2": 20}, "dip_in_reflectance": {"wavelength_nm": 470, "reflectance_percent": 49}, "interband_ε2": {"0.5 eV": 44, "0.75 eV": 15, "1 eV": 10, "1.25 eV": 12, "1.5 eV": 13, "2 eV": 21, "3 eV": 20, "5 eV": 11}, "colour_CIELAB": {"L*": 77, "a*": -2, "b*": 2, "C*": 3}, "sunlight_absorbed_by_an_opaque_piece_percent": 49, "daylight_through_a_10_nm_film_percent": 17, "width_of_hyperbolic_range_eV": null, "absorption_of_a_small_sphere_in_water_um2_per_um3": {"400 to 700 nm": 8.5, "700 to 1350 nm": 5.9}, "mean_interband_ε2_from_800_to_2500_nm": 15}, "structure": {"cell": {"a": 2.814, "c": 6.806}, "sites": [["Ir", "2g", 0, 0, 0.2823], ["V", "1c", 0.5, 0.5, 0], ["Si", "1d", 0.5, 0.5, 0.5]], "relaxed_in": "r²SCAN", "starting_structure": "a calculated one from the Alexandria database"}, "ground_state": {"method": "r²SCAN", "program": "dft", "energy_above_hull_meV_per_atom": 74, "magnetic_order": "antiferromagnetic"}, "notes_on_the_results": {"notes": ["The plasmon is given for light polarised across c, where the crystal conducts best. That polarisation's ε₁ first rises through zero at 1.05 eV, but with an ε₂ of 11 that is too damped to count as a plasmon. That polarisation has no plasmon up to 24 eV.", "Up to 8 eV, the mean ε₂ of the transitions between bands has a local peak of 27 at 2.2 eV. For light polarised across c, the ε₂ of the transitions between bands is already over 1 at 0.3 eV, the lowest energy that is looked at, so no onset is given.", "Between 0.5 and 5 eV, a small sphere of it in water absorbs with its most prominent peak at 1.01 eV, where its cross-section for each volume is 8.9 μm² per μm³ and ε is −2.4 + 10i for the polarisation that absorbs most. By 5 eV that cross-section has risen further, to 47. The sphere's plasmon needs ε₁ near −3.5 and a small ε₂.", "From 7.13 eV to 7.71 eV, ε₁ is negative for one polarisation and positive for another, and that is the widest of several such stretches. But to count as hyperbolic it has to be larger in size than ε₂ in both, and no such range is 0.05 eV wide. Within that stretch it comes nearest at 7.44 eV, where ε is −0.84 + 5.6i across c and 1.1 + 6.6i along c.", "The order of its spins splits polarisations that the structure makes alike, so its contrast between polarisations and any hyperbolic range may owe something to that order, and aren't given as values.", "The remaining notes are on the crystal's structure and ground state.", "In its magnetic order, a distortion strains the crystal by up to 0.2%, which is averaged out in the structure that is given."]}, "run_times": {"this_property": ["r²SCAN single point with independent-particle optics (8 atoms, 840 k-points, 420-point k-mesh for the optics, 117 bands, k·p interpolation between the k-points, spin-polarised): 42 s on 16 vCPUs (AMD EPYC)."]}}